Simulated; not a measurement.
{"formula": "Y2ScInS6", "space_group": "R3", "property": "second-order optical susceptibility", "method": {"name": "r²SCAN perturbation theory to third order, for the electrons at low frequency with the ions held", "program": "The DFT code, with our own scripts for the figures over directions", "known_error": "In our tests on 17 crystals with gaps over 1.5 eV in r²SCAN, a main entry was typically 15% from the one measured with infrared light and at worst 3 times it, in NaNO₂, and small entries were far rougher."}, "notes": ["The response has local fields but no excitons, and keeps r²SCAN's own gap, which is about 2.1 eV on its k-mesh, though a mesh can miss the band edges.", "d is half of χ⁽²⁾, in Voigt's notation with x along a and z along c. Symmetry, and Kleinman's at low frequency, gives the entries that aren't listed, and all change sign in the inverted crystal.", "A powder's d is Kurtz and Perry's root mean square over orientations, which ignores phase matching. The largest d is a size, without its sign.", "The remaining notes are on the crystal's structure and ground state.", "The gap in r²SCAN is typically 20 to 30% too narrow, by our tests."], "structure": {"cell": {"a": 6.731, "c": 17.961}, "sites": [["Y", "3a", 0, 0, 0], ["Y", "3a", 0, 0, 0.4954], ["Sc", "3a", 0, 0, 0.6978], ["In", "3a", 0, 0, 0.2024], ["S", "9b", 0.0415, 0.348, 0.7683], ["S", "9b", 0.0427, 0.684, 0.2684]], "relaxed_in": "r²SCAN", "starting_structure": "a calculated one from the Alexandria database"}, "values": {"powder_d_pm_per_V": 7.88, "largest_d_with_pump_and_harmonic_polarised_alike_pm_per_V": 11.3, "light_polarised_for_that_d": "at θ = 75° from z and φ = −29° from x", "d_pm_per_V": {"d22": 9.67, "d33": -7.75, "d31": 3.81, "d11": 0.35}, "refractive_indices_for_light_polarised": {"across c": 2.563, "along c": 2.557}, "miller_ratio_pm_per_V": 0.046}, "ground_state": {"method": "r²SCAN", "program": "dft", "energy_above_hull_meV_per_atom": 52, "magnetic_order": "none"}, "notes_on_the_results": {"notes": ["Miller's ratio is the powder's d over the cube of the mean linear susceptibility. The run bounds its own numerical error at 0.01 pm/V in an entry of d."]}, "run_times": {"this_property": ["r²SCAN DFPT Raman tensors and χ⁽²⁾ with their ground state (10 atoms, 4×4×4 k-mesh, further k-points of its own for the field's response): 50 s on 16 vCPUs (AMD EPYC)."]}}